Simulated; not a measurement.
{"formula": "UAl2", "space_group": "Fd-3m", "property": "orbital make-up of the electronic states", "method": {"name": "r²SCAN, with Löwdin's projections of the states", "program": "our DFT code", "known_error": "In our tests on 61 crystals, our DFT code and VASP agreed within 0.05 eV on a centre and 1 point on a share nine times in ten, but another choice of orbitals often changes a share by 10 to 60% of itself, and typically moves a centre by 0.1 eV, or by 0.3 for an early metal's d and 0.7 for a metal's p."}, "notes": ["Our DFT code projects the states on free atoms' orbitals, made orthogonal by Löwdin's method, and our own script averages over energy, so counts and shares are approximate.", "A shell's centre is the mean energy of the middle 80% of its filled states, over all its element's atoms, and its marks are the means around their 10% and 90% points. Its count includes its share of the bonds, so a formally empty shell has one too.", "Energies are from the Fermi level, and states are counted down to −12 eV, or −17 for U 6d and Al 3p. A shell may have gaps between its marks, so its centre is a mean and needn't be a level. Weight in a distant band can pull a mark far out, and the centre too.", "In reality the 5f states of U are much changed by spin–orbit coupling and by correlation, which are left out, so their figures are only a rough guide.", "Densities of states are of both spins, and are converged to about 5%, except beside narrow peaks and in dips. Those at the Fermi level are averaged over about 0.1 eV, so beside a steep edge they take in its tail.", "The rest of the states lies in shells that aren't named, such as most elements' outer s, or in no orbital, as between the atoms. Most metals' empty p shells aren't projected on, so their neighbours' counts and shares take in part of that weight.", "The d shell of U is wide enough to take in part of the neighbours' states, so its weight in the filled states and at the Fermi level can be too high.", "The remaining notes are on the crystal's structure and ground state.", "A partly filled 5f shell has several states in r²SCAN, and a calculation can end in one that is up to 0.1 eV per atom above the lowest, with another gap and another ranking of the magnetic orders. In our tests, r²SCAN's volumes for metals with moments on uranium ran from 4% too small to 7% too large.", "DFT can miss strong correlation in the 5f bands of uranium, so the real states at the Fermi level may be quite different.", "r²SCAN can give a metal moments that are too large, or that the real one lacks, and can choose the wrong order."], "caution": "The crystal's structure or ground state is in some doubt; see the notes after the results.", "structure": {"origin_choice": 2, "cell": {"a": 7.791}, "sites": [["U", "8a", 0.125, 0.125, 0.125], ["Al", "16d", 0.5, 0.5, 0.5]], "relaxed_in": "r²SCAN", "starting_structure": "a calculated one from the Materials Project"}, "values": {"filled_shells": {"U 6d": {"electrons_per_atom": 2.8, "centre_eV": -2.32, "lower_mark_eV": -5.8, "upper_mark_eV": -0.3}, "U 5f": {"electrons_per_atom": 3.0, "centre_eV": -0.37, "lower_mark_eV": -1.5, "upper_mark_eV": -0.1}, "Al 3p": {"electrons_per_atom": 1.9, "centre_eV": -3.09, "lower_mark_eV": -7.2, "upper_mark_eV": -0.7}}, "states_at_the_fermi_level_per_eV_per_atom": 0.87, "mean_states_per_eV_per_atom_in_ranges_from_the_fermi_level": {"−1.5 to 0 eV": 1.08, "−0.3 to 0 eV": 2.35, "0 to 0.3 eV": 0.66, "0 to 1.5 eV": 1.07}, "shares_at_the_fermi_level_percent": {"U 5f": 45, "U 6d": 30, "Al 3p": 18, "the rest": 8}, "states_at_the_fermi_level_per_eV_per_atom_of_its_element": {"U 6d": 0.77, "U 5f": 1.16, "Al 3p": 0.23}}, "ground_state": {"method": "r²SCAN", "program": "our DFT code", "energy_above_hull_meV_per_atom": 0, "magnetic_order": "antiferromagnetic"}, "notes_on_the_results": {"notes": ["Within 1.5 eV of the Fermi level the density of states, per eV and atom and averaged over about 0.1 eV, is highest (3.07) at −0.20 eV. It stays above half of that from −0.38 to −0.08 eV. Within 1.5 eV of the Fermi level it is lowest (0.36) at the lower end of that range.", "The remaining notes are on the crystal's structure and ground state.", "The ground state's moments on uranium are the spins alone, without the orbital moments that spin–orbit coupling brings. The real moments on uranium, and their order, may be quite different, and in many such metals they vanish.", "Spin–orbit coupling takes the ground state's density of states at the Fermi level from 0.87 to 1.51 per eV per atom. So large a change may come from a sharp peak, and is then unreliable."]}, "run_times": {"this_property": ["Our DFT code, r²SCAN single point with density of states (6 atoms, 8×8×8 k-mesh, 15×15×15 k-mesh for the density of states, spin-polarised): 17 s on 16 vCPUs (AMD EPYC)."]}}